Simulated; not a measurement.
{"formula": "CmAt2", "space_group": "R3m", "property": "refractive index and optical absorption", "method": {"name": "r²SCAN+rVV10 by independent particles, moved to HSE06's gap, without excitons, local fields, phonons or spin–orbit coupling", "program": "dft", "known_error": "We have no test on magnets, and in our tests on 54 other crystals with direct gaps over 1.2 eV, it missed the refractive index measured below the gap by 3% on average."}, "notes": ["Spin–orbit coupling, which is left out, narrows the band gap by an estimated 0.10 eV, and may move the onsets by as much.", "The onsets share the error of HSE06's gap. We have no test on such magnets, and in our tests on four magnetic dioxides of actinides HSE06 missed the measured gap by 0.3 eV on average.", "Coordinates of k are in the reciprocal axes of the conventional cell.", "The remaining notes are on the crystal's structure and ground state.", "Nearly all the compounds of At and Cm from which the hull is built are copies of like elements' compounds, so a missing competing phase is likelier than usual.", "Spin–orbit coupling, left out unless a result names it, is strong in At. In our r²SCAN tests it raised four astatides' formation energies by 0.2 eV per At atom, lowered KAtF₄'s by as much, and narrowed the astatides' gaps by up to 0.9 eV.", "r²SCAN+rVV10 can choose the wrong magnetic order, or give one to a crystal that really has none."], "caution": "The crystal's structure or ground state is in some doubt; see the notes after the results.", "structure": {"cell": {"a": 4.175, "c": 23.573}, "sites": [["Cm", "3a", 0, 0, 0], ["At", "3a", 0, 0, 0.2409], ["At", "3a", 0, 0, 0.4259]], "relaxed_in": "r²SCAN+rVV10", "starting_structure": "a guess, made by putting other elements into another crystal's structure, with its cell estimated from like compounds, by learned potentials and a fit to DFT's volumes"}, "values": {"refractive_index_at_long_wavelengths": 2.78, "electronic_permittivity": 7.71, "refractive_index_at_589_nm": 2.97, "refractive_index_at_589_nm_by_polarisation": {"across c": 3.17, "along c": 2.58}, "birefringence_at_long_wavelengths": 0.3, "birefringence_at_589_nm": 0.587, "abbe_number": null, "onset_of_direct_absorption_at_1_per_μm_eV": 1.6, "onset_above_band_gap_eV": 0.88, "onset_of_direct_absorption_at_10_per_μm_eV": 1.75, "direct_absorption_at_589_nm_per_μm": 13, "efficiency_of_an_ideal_solar_cell_0.5_μm_thick_by_direct_absorption_percent": 9.9}, "ground_state": {"method": "r²SCAN+rVV10", "program": "dft", "energy_above_hull_meV_per_atom": 0, "magnetic_order": "ferromagnetic", "kind_of_order_is_decided_in_this_method": false}, "notes_on_the_results": {"notes": ["Every transition is moved up by 0.25 eV, which makes the least direct gap 1.60 eV, as in HSE06. The band gap in HSE06 is 0.73 eV, and without a phonon or the flip of a spin nothing is absorbed between the two.", "The transition across r²SCAN+rVV10's least direct gap, at the zone-boundary point k = (0, 0, 1.5), is allowed: its Kane energy 2|p|²/m is 2.35 eV, as a mean over polarisations (3.5 across c and 0.00 along c). That is summed over the 2 transitions within about 0.03 eV of the lowest.", "Some polarisation reaches 1 per μm at 1.60 eV, and at 1.68 eV all of them do, a spread of 0.08 eV. By axis, it is first reached at 1.60 eV across c and 1.68 eV along c.", "Up to 9 eV, the mean ε₂, smoothed by 0.1 eV, has peaks of 5.4 at 1.9 eV, 6.5 at 2.4 eV and 9.9 at 6.4 eV.", "Light of 589 nm lies above the direct gap, so the index there is the real part of a complex one, which we haven't tested and which can change fast with the wavelength. The mean index doesn't rise from 656 nm to 486, where it is 2.98 and 2.53, so it has no Abbe number.", "Sunlight (AM1.5G) offers 59.0 mA/cm² above the band gap of 0.73 eV, of which a film 500 nm thick on a mirror, with no reflection at its front, absorbs 25.1 by direct transitions. With only the radiative loss of a perfect absorber with that gap, a film's efficiency would be 9.9%.", "In a magnet one shift for all transitions is crude, and those within an ion's own shell, which colour many such crystals, are missing. Local fields would lower the index and the absorption most for light polarised perpendicular to its layers. In our tests on four layered semiconductors, that index less the one within the layers was 0.2 to 0.6 too high, so a large birefringence may be half the real one, and a small one many times too small or of the wrong sign. If p, d or f levels of Cm and At form a band edge, spin–orbit coupling mixes them, which can shrink the spread between polarisations. r²SCAN+rVV10 misplaces the f levels of Cm, so the transitions from or to them are unreliable.", "The remaining notes are on the crystal's structure and ground state.", "The magnetic order is undecided, since the lowest states are too close to rank with confidence.", "The gap depends on the order: in r²SCAN+rVV10 and on the same k-points, another state, with opposed spins and no net moment, has a gap that is 0.24 eV wider.", "In r²SCAN+rVV10, a gap as narrow as this crystal's is often half the real one, or less."]}, "run_times": {"this_property": ["HSE06 single point with band energies, 2 runs (3 atoms, 64 k-points, bands at 7 k-points, spin-polarised): 67 s to 1.8 min each on 16 vCPUs (Intel Xeon).", "PBEsol+U single point, 2 runs (3 atoms, 25 k-points, spin-polarised): 5 to 17 s each on 4 vCPUs (Intel Xeon).", "PBEsol+U search for the lowest filling of the orbitals (3 atoms, 25 k-points, spin-polarised, light settings): 4 s on 4 vCPUs (Intel Xeon).", "r²SCAN+rVV10 single point with independent-particle optics, 2 runs (3 atoms, 392 k-points, spin-polarised): 94 s (1 k-point for the optics, 19 empty bands) and 4.9 min (33 empty bands, k·p interpolation between the k-points) on 4 vCPUs (Intel Xeon).", "Together these used 74 vCPU-minutes."]}}